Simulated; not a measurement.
{"material": "amorphous Zr₀.₈Si₀.₂O₂ on Si", "family": "amorphous insulators on silicon, germanium and other cubic channels", "design": {"channel": "Si", "host": "Zr", "guest": "Si", "share": 0.2, "nitrogen": 0}, "what": "one periodic stack of amorphous Zr₀.₈Si₀.₂O₂ and Si(001), with two interfaces", "formula": "Zr32O96Si96", "method": "A stack is periodic, with two abrupt interfaces on Si(001), and has no native oxide, interlayer, hydrogen or fixed charge. The insulator has just enough extra anions to take the electrons of the faces' cut bonds. The insulator was melted and quenched between the faces by the learned potential PET-MAD, with every mass set to 25 u, under restraints that keep the channel whole, its back bonds free of anions, the anions apart and the film unpolarised. Then r²SCAN relaxed it for up to about eight steps at one k-point, with the channel's inner planes held, and lined up the two sides by the potentials at their atoms. The insulator's edges are medians over 6 cells of the glass alone, which PET-MAD quenched and r²SCAN relaxed. They are from PBE0 with 1/ε∞ of exact exchange, in one snapshot of PET-MAD's zero-point and 300 K vibrations. The channel's edges are HSE06's at r²SCAN's lattice, with the valence edge raised as spin–orbit coupling raises r²SCAN's. The code is our DFT code, but for the channel's lattice and spin–orbit shift and the glass's ε∞, which are VASP's.", "check_against_measurements": {"summary": "This method failed its check, against internal photoemission from one group on 12 channels and photoemission from seven groups on silicon. Between channels, a change in the insulator's conduction edge over the channel's valence edge was 0.68 eV off (root mean square), where 0.5 was allowed and predicting no change gives 0.70. A change of insulator was 0.69 eV off for electrons, against 0.64, and 0.87 for holes, against 0.92. Without silica, both were about twice as far off as predicting no change. Against internal photoemission, the conduction edges of insulators other than silica lay 0.5 eV too low on silicon, on average, and 0.5 eV too high on germanium. Barriers for holes were 0.7 eV too high on average, and Al₂O₃'s and HfO₂'s on silicon 0.9 to 2.3 eV too high. Nine of the alloy channels weren't compared, SiGe among them. The channel's gap, which the barrier for electrons subtracts, is unchecked, as are the density, the permittivity and the bonds.", "properties": {}}, "caveats": ["The potential feels no long-range field, and it sets where the ions near the interface end up, and so the interface's dipole. Melting eight pairs again in r²SCAN moved their mean barriers by up to 0.7 eV, and the standard errors leave that out.", "A stack has a gap if r²SCAN gives it over 0.3 eV at its one k-point. The others are averaged in, and the mean is unsound if they are the majority.", "By our own rule, a cell is partly crystallised if its cations' strongest Bragg peak is over half a perfect crystal's. Glassy ones have 0.15 to 0.4 of it, and some lie between.", "The hybrid's gaps of these glasses can miss those of real films by about 2 eV either way. Silica's is 9.9 eV against a measured 8.9 (Afanas'ev and Stesmans, 2000)."], "why_null": "On silicon, melts by this potential put the conduction edges of Al₂O₃, AlN and ZrO₂ 0.9 to 1.7 eV below those from internal photoemission, so such melts' barriers are left null where the cations are mostly Al or mostly Zr.", "against_photoemission": "This very pair wasn't compared. In the check's ZrO₂ on Si, the insulator's conduction edge over the channel's valence edge is 0.57 eV below the median of 3 series of measurements (whose values span 1.0 eV), and the barrier for holes is 0.30 eV above the median of 3 series of measurements (whose values span 0.6 eV). This design may miss by another amount.", "this_stack": {"electron_barrier_ev": null, "hole_barrier_ev": null, "r2scan_gap_at_one_k_point_ev": 1.194}, "mean_of_all_stacks": {"electron_barrier_ev": null, "hole_barrier_ev": null, "percent_with_a_gap": 100.0}, "partly_crystallised": false, "strongest_bragg_peak_of_the_cations": 0.244, "mean_atom_of_the_channel_faces": {"bonds_to_insulator_anions": 2.0, "bonds_to_insulator_cations": 0.0, "bonds_along_the_face": 0.0, "share_with_under_four_bonds": 0.0}, "largest_force_left_ev_angstrom": 0.081, "quench_ps": 13.8, "structure_from_learned_potential": {"lattice_angstrom": [[10.88, 0.0, 0.0], [0.0, 10.88, 0.0], [0.0, 0.0, 32.017]], "sites_fractional": [["Si", 0.9888, 0.9815, 0.4273], ["Si", 0.2838, 0.2632, 0.4244], ["Si", 0.0097, 0.5343, 0.4304], ["Si", 0.2343, 0.7273, 0.4368], ["Si", 0.5225, 0.0269, 0.4186], ["Si", 0.7325, 0.2299, 0.4227], ["Si", 0.4958, 0.4685, 0.423], ["Si", 0.773, 0.7847, 0.4221], ["Si", 0.1241, 0.3798, 0.3899], ["Si", 0.3789, 0.1299, 0.3772], ["Si", 0.1346, 0.8703, 0.3873], ["Si", 0.3762, 0.6236, 0.3892], ["Si", 0.632, 0.371, 0.3781], ["Si", 0.8834, 0.1247, 0.384], ["Si", 0.6267, 0.8786, 0.3797], ["Si", 0.8803, 0.6343, 0.3822], ["Si", 0.0054, 0.2546, 0.3426], ["Si", 0.2485, 0.9974, 0.3408], ["Si", 0.0068, 0.7561, 0.3403], ["Si", 0.2507, 0.5007, 0.3435], ["Si", 0.5034, 0.2533, 0.3365], ["Si", 0.7546, 0.0051, 0.3393], ["Si", 0.497, 0.7466, 0.3419], ["Si", 0.7554, 0.5057, 0.34], ["Si", 0.125, 0.125, 0.2973], ["Si", 0.375, 0.375, 0.2973], ["Si", 0.125, 0.625, 0.2973], ["Si", 0.375, 0.875, 0.2973], ["Si", 0.625, 0.125, 0.2973], ["Si", 0.875, 0.375, 0.2973], ["Si", 0.625, 0.625, 0.2973], ["Si", 0.875, 0.875, 0.2973], ["Si", 0.0, 0.0, 0.2549], ["Si", 0.25, 0.25, 0.2549], ["Si", 0.0, 0.5, 0.2549], ["Si", 0.25, 0.75, 0.2549], ["Si", 0.5, 0.0, 0.2549], ["Si", 0.75, 0.25, 0.2549], ["Si", 0.5, 0.5, 0.2549], ["Si", 0.75, 0.75, 0.2549], ["Si", 0.125, 0.375, 0.2124], ["Si", 0.375, 0.125, 0.2124], ["Si", 0.125, 0.875, 0.2124], ["Si", 0.375, 0.625, 0.2124], ["Si", 0.625, 0.375, 0.2124], ["Si", 0.875, 0.125, 0.2124], ["Si", 0.625, 0.875, 0.2124], ["Si", 0.875, 0.625, 0.2124], ["Si", 0.0, 0.25, 0.1699], ["Si", 0.25, 0.0, 0.1699], ["Si", 0.0, 0.75, 0.1699], ["Si", 0.25, 0.5, 0.1699], ["Si", 0.5, 0.25, 0.1699], ["Si", 0.75, 0.0, 0.1699], ["Si", 0.5, 0.75, 0.1699], ["Si", 0.75, 0.5, 0.1699], ["Si", 0.125, 0.125, 0.1274], ["Si", 0.375, 0.375, 0.1274], ["Si", 0.125, 0.625, 0.1274], ["Si", 0.375, 0.875, 0.1274], ["Si", 0.625, 0.125, 0.1274], ["Si", 0.875, 0.375, 0.1274], ["Si", 0.625, 0.625, 0.1274], ["Si", 0.875, 0.875, 0.1274], ["Si", 0.9952, 0.0026, 0.0828], ["Si", 0.2507, 0.2517, 0.0836], ["Si", 0.0031, 0.4981, 0.0849], ["Si", 0.2524, 0.7478, 0.0842], ["Si", 0.5007, 0.9994, 0.0838], ["Si", 0.7509, 0.2462, 0.0829], ["Si", 0.4996, 0.5004, 0.0858], ["Si", 0.7485, 0.7503, 0.0867], ["Si", 0.1303, 0.3844, 0.0395], ["Si", 0.376, 0.122, 0.041], ["Si", 0.1237, 0.8696, 0.0431], ["Si", 0.3816, 0.6257, 0.0413], ["Si", 0.62, 0.372, 0.0438], ["Si", 0.8681, 0.1253, 0.035], ["Si", 0.6285, 0.873, 0.0425], ["Si", 0.8721, 0.6225, 0.0463], ["Si", 0.0265, 0.237, 0.9986], ["Si", 0.2248, 0.0162, 0.0018], ["Si", 0.9782, 0.7585, 0.0036], ["Si", 0.283, 0.4861, 0.996], ["Si", 0.4804, 0.268, 0.9993], ["Si", 0.7673, 0.9595, 0.9942], ["Si", 0.5297, 0.7287, 0.9997], ["Si", 0.7314, 0.5151, 0.0051], ["Zr", 0.2973, 0.9351, 0.8967], ["Zr", 0.4118, 0.0351, 0.7312], ["O", 0.2496, 0.7619, 0.914], ["O", 0.9845, 0.4741, 0.7178], ["O", 0.7466, 0.686, 0.6104], ["O", 0.3182, 0.6112, 0.8529], ["Zr", 0.1329, 0.825, 0.6136], ["Zr", 0.1136, 0.6401, 0.9131], ["O", 0.6593, 0.0449, 0.8692], ["Si", 0.5147, 0.5063, 0.7786], ["Zr", 0.6968, 0.6496, 0.8265], ["O", 0.4913, 0.4781, 0.915], ["Zr", 0.117, 0.1239, 0.6725], ["Si", 0.6916, 0.7611, 0.514], ["O", 0.3073, 0.0145, 0.5251], ["O", 0.782, 0.7926, 0.6829], ["O", 0.934, 0.2703, 0.8616], ["O", 0.0462, 0.0331, 0.4704], ["O", 0.7934, 0.9812, 0.7547], ["Zr", 0.208, 0.4913, 0.8214], ["O", 0.9427, 0.4867, 0.6252], ["O", 0.0242, 0.5223, 0.8008], ["Zr", 0.9002, 0.9125, 0.7043], ["Zr", 0.9998, 0.3408, 0.5786], ["Zr", 0.8953, 0.9595, 0.5673], ["O", 0.4402, 0.3536, 0.6643], ["O", 0.0099, 0.9163, 0.8061], ["O", 0.5727, 0.4883, 0.4662], ["Zr", 0.6801, 0.9924, 0.806], ["O", 0.6301, 0.1232, 0.4314], ["Zr", 0.1426, 0.9846, 0.7721], ["Zr", 0.2132, 0.7309, 0.7125], ["O", 0.0518, 0.8172, 0.7336], ["O", 0.4422, 0.8093, 0.8691], ["O", 0.7626, 0.2919, 0.4668], ["O", 0.2895, 0.7809, 0.4801], ["O", 0.2033, 0.6715, 0.7838], ["O", 0.0193, 0.2826, 0.9501], ["O", 0.681, 0.5599, 0.6743], ["Zr", 0.8334, 0.1741, 0.7453], ["O", 0.8342, 0.6935, 0.7907], ["Zr", 0.3756, 0.8305, 0.5364], ["O", 0.6887, 0.8352, 0.8408], ["O", 0.719, 0.2715, 0.6387], ["O", 0.0538, 0.5302, 0.552], ["O", 0.3928, 0.3617, 0.4402], ["Zr", 0.6051, 0.8775, 0.9002], ["Si", 0.4407, 0.8609, 0.6456], ["O", 0.0971, 0.9575, 0.5673], ["O", 0.4651, 0.0055, 0.9108], ["O", 0.9634, 0.2185, 0.6322], ["O", 0.9211, 0.3195, 0.7772], ["Si", 0.8196, 0.1633, 0.6394], ["O", 0.3089, 0.8607, 0.7526], ["O", 0.6742, 0.3129, 0.8805], ["O", 0.4889, 0.772, 0.9523], ["Zr", 0.0852, 0.4971, 0.6664], ["O", 0.2196, 0.3137, 0.8433], ["O", 0.4641, 0.2047, 0.5114], ["O", 0.7774, 0.458, 0.9607], ["O", 0.7752, 0.8751, 0.5307], ["O", 0.0349, 0.709, 0.8627], ["O", 0.7369, 0.1771, 0.8013], ["O", 0.0983, 0.6844, 0.6585], ["O", 0.5466, 0.7748, 0.5264], ["Zr", 0.8826, 0.6056, 0.5792], ["O", 0.3261, 0.5204, 0.5068], ["O", 0.6313, 0.6197, 0.9878], ["O", 0.3716, 0.367, 0.9879], ["O", 0.5195, 0.9749, 0.7807], ["Zr", 0.6719, 0.4844, 0.9106], ["O", 0.6218, 0.6646, 0.8909], ["O", 0.5483, 0.7584, 0.6542], ["O", 0.3721, 0.3962, 0.5739], ["Si", 0.6878, 0.7, 0.6562], ["O", 0.0164, 0.6809, 0.9624], ["O", 0.4179, 0.8873, 0.5964], ["O", 0.4259, 0.1914, 0.8512], ["O", 0.4521, 0.9993, 0.4634], ["O", 0.1916, 0.3125, 0.6823], ["Zr", 0.0824, 0.2877, 0.8923], ["O", 0.6171, 0.418, 0.5406], ["Zr", 0.3095, 0.3029, 0.6241], ["Zr", 0.7914, 0.341, 0.8309], ["Zr", 0.2332, 0.5334, 0.5573], ["Si", 0.2823, 0.1785, 0.8403], ["O", 0.5198, 0.6546, 0.7923], ["Zr", 0.1169, 0.0994, 0.5243], ["Zr", 0.628, 0.3878, 0.6797], ["O", 0.8293, 0.0918, 0.6847], ["O", 0.2062, 0.1179, 0.8806], ["Zr", 0.0085, 0.7321, 0.8029], ["O", 0.2532, 0.1166, 0.7957], ["O", 0.1201, 0.6298, 0.4452], ["O", 0.7914, 0.5151, 0.8603], ["O", 0.9718, 0.7735, 0.5876], ["O", 0.0127, 0.088, 0.7346], ["O", 0.7016, 0.9513, 0.9486], ["O", 0.5416, 0.222, 0.956], ["Zr", 0.7539, 0.4483, 0.4997], ["O", 0.2646, 0.5532, 0.9504], ["O", 0.2383, 0.135, 0.6263], ["Zr", 0.5505, 0.172, 0.8957], ["O", 0.2473, 0.552, 0.7043], ["O", 0.2521, 0.7194, 0.5714], ["O", 0.7632, 0.6336, 0.5278], ["O", 0.2647, 0.1738, 0.4673], ["O", 0.3783, 0.4507, 0.7898], ["O", 0.4168, 0.2151, 0.7344], ["Zr", 0.4618, 0.3907, 0.5157], ["Zr", 0.3336, 0.375, 0.7259], ["O", 0.7194, 0.2966, 0.7222], ["O", 0.8801, 0.8808, 0.4375], ["O", 0.2456, 0.8983, 0.8334], ["O", 0.6954, 0.7469, 0.4633], ["O", 0.1664, 0.3807, 0.7643], ["O", 0.6395, 0.4622, 0.8024], ["O", 0.4725, 0.9766, 0.6765], ["O", 0.1234, 0.1242, 0.9964], ["O", 0.9445, 0.127, 0.5452], ["O", 0.8847, 0.8675, 0.989], ["O", 0.1426, 0.2713, 0.546], ["O", 0.17, 0.4254, 0.6129], ["O", 0.0381, 0.9499, 0.6562], ["O", 0.2543, 0.9722, 0.9555], ["Si", 0.3809, 0.101, 0.4918], ["O", 0.2313, 0.0442, 0.7127], ["Zr", 0.3521, 0.7694, 0.8109], ["O", 0.9152, 0.4969, 0.4662], ["Zr", 0.414, 0.6424, 0.9085], ["O", 0.1113, 0.4702, 0.8841], ["O", 0.7966, 0.0464, 0.6087], ["Si", 0.0217, 0.4224, 0.7628], ["O", 0.3008, 0.8112, 0.6614], ["O", 0.8547, 0.412, 0.5519], ["O", 0.5113, 0.4691, 0.7297]]}, "structure_after_r2scan": {"lattice_angstrom": [[10.88, 0.0, 0.0], [0.0, 10.88, 0.0], [0.0, 0.0, 32.017]], "sites_fractional": [["Si", 0.9852, 0.9815, 0.427], ["Si", 0.2814, 0.2635, 0.4238], ["Si", 0.0072, 0.535, 0.4297], ["Si", 0.2314, 0.7259, 0.4355], ["Si", 0.5212, 0.0284, 0.4181], ["Si", 0.7299, 0.229, 0.4217], ["Si", 0.4927, 0.4674, 0.4221], ["Si", 0.7708, 0.7858, 0.4216], ["Si", 0.1212, 0.3791, 0.3903], ["Si", 0.377, 0.1301, 0.3771], ["Si", 0.1327, 0.8713, 0.3879], ["Si", 0.3746, 0.6232, 0.3893], ["Si", 0.6301, 0.3708, 0.3779], ["Si", 0.8815, 0.1246, 0.3839], ["Si", 0.6244, 0.8788, 0.3797], ["Si", 0.8775, 0.6345, 0.3823], ["Si", 0.0043, 0.2536, 0.3422], ["Si", 0.2473, 0.9964, 0.3406], ["Si", 0.0056, 0.7558, 0.3403], ["Si", 0.2497, 0.4994, 0.3434], ["Si", 0.5026, 0.2525, 0.3362], ["Si", 0.7534, 0.0044, 0.3391], ["Si", 0.496, 0.746, 0.3416], ["Si", 0.7547, 0.505, 0.3397], ["Si", 0.125, 0.125, 0.2973], ["Si", 0.375, 0.375, 0.2973], ["Si", 0.125, 0.625, 0.2973], ["Si", 0.375, 0.875, 0.2973], ["Si", 0.625, 0.125, 0.2973], ["Si", 0.875, 0.375, 0.2973], ["Si", 0.625, 0.625, 0.2973], ["Si", 0.875, 0.875, 0.2973], ["Si", 0.0, 0.0, 0.2549], ["Si", 0.25, 0.25, 0.2549], ["Si", 0.0, 0.5, 0.2549], ["Si", 0.25, 0.75, 0.2549], ["Si", 0.5, 0.0, 0.2549], ["Si", 0.75, 0.25, 0.2549], ["Si", 0.5, 0.5, 0.2549], ["Si", 0.75, 0.75, 0.2549], ["Si", 0.125, 0.375, 0.2124], ["Si", 0.375, 0.125, 0.2124], ["Si", 0.125, 0.875, 0.2124], ["Si", 0.375, 0.625, 0.2124], ["Si", 0.625, 0.375, 0.2124], ["Si", 0.875, 0.125, 0.2124], ["Si", 0.625, 0.875, 0.2124], ["Si", 0.875, 0.625, 0.2124], ["Si", 0.0, 0.25, 0.1699], ["Si", 0.25, 0.0, 0.1699], ["Si", 0.0, 0.75, 0.1699], ["Si", 0.25, 0.5, 0.1699], ["Si", 0.5, 0.25, 0.1699], ["Si", 0.75, 0.0, 0.1699], ["Si", 0.5, 0.75, 0.1699], ["Si", 0.75, 0.5, 0.1699], ["Si", 0.125, 0.125, 0.1274], ["Si", 0.375, 0.375, 0.1274], ["Si", 0.125, 0.625, 0.1274], ["Si", 0.375, 0.875, 0.1274], ["Si", 0.625, 0.125, 0.1274], ["Si", 0.875, 0.375, 0.1274], ["Si", 0.625, 0.625, 0.1274], ["Si", 0.875, 0.875, 0.1274], ["Si", 0.994, 0.0026, 0.0828], ["Si", 0.2504, 0.2516, 0.0836], ["Si", 0.0022, 0.4986, 0.085], ["Si", 0.2513, 0.7483, 0.0842], ["Si", 0.5003, 0.9993, 0.084], ["Si", 0.7505, 0.2461, 0.0829], ["Si", 0.4994, 0.5005, 0.0857], ["Si", 0.7476, 0.7502, 0.0866], ["Si", 0.1274, 0.3832, 0.0395], ["Si", 0.3749, 0.1207, 0.041], ["Si", 0.1213, 0.8692, 0.0431], ["Si", 0.3785, 0.6245, 0.0411], ["Si", 0.6189, 0.3712, 0.0436], ["Si", 0.8661, 0.1235, 0.0346], ["Si", 0.6255, 0.8713, 0.0421], ["Si", 0.8704, 0.6218, 0.0461], ["Si", 0.0248, 0.2353, 0.999], ["Si", 0.2224, 0.0155, 0.0023], ["Si", 0.9745, 0.7594, 0.0042], ["Si", 0.2805, 0.4831, 0.9966], ["Si", 0.4779, 0.2675, 0.9998], ["Si", 0.7642, 0.9577, 0.9945], ["Si", 0.5274, 0.7252, 0.9997], ["Si", 0.7297, 0.5144, 0.0051], ["Zr", 0.291, 0.9318, 0.8974], ["Zr", 0.4026, 0.0308, 0.7317], ["O", 0.2424, 0.7572, 0.913], ["O", 0.9787, 0.4678, 0.717], ["O", 0.7423, 0.6805, 0.6103], ["O", 0.3141, 0.6064, 0.8523], ["Zr", 0.1262, 0.8229, 0.6119], ["Zr", 0.1081, 0.6342, 0.9141], ["O", 0.6518, 0.0415, 0.869], ["Si", 0.5073, 0.5026, 0.7783], ["Zr", 0.6885, 0.6452, 0.8267], ["O", 0.4861, 0.4752, 0.915], ["Zr", 0.1095, 0.1215, 0.6717], ["Si", 0.6862, 0.7614, 0.5134], ["O", 0.3023, 0.0143, 0.5246], ["O", 0.7741, 0.7888, 0.6826], ["O", 0.9276, 0.2691, 0.8617], ["O", 0.0382, 0.0337, 0.4715], ["O", 0.7849, 0.9776, 0.7541], ["Zr", 0.2016, 0.487, 0.8214], ["O", 0.9361, 0.4822, 0.6239], ["O", 0.0173, 0.5165, 0.8004], ["Zr", 0.8926, 0.9091, 0.7038], ["Zr", 0.9922, 0.3345, 0.5769], ["Zr", 0.891, 0.9605, 0.5661], ["O", 0.4327, 0.3505, 0.6637], ["O", 0.0025, 0.9113, 0.8056], ["O", 0.5699, 0.4882, 0.4656], ["Zr", 0.6727, 0.9879, 0.8062], ["O", 0.6279, 0.1234, 0.4328], ["Zr", 0.1337, 0.9809, 0.7715], ["Zr", 0.2053, 0.727, 0.7118], ["O", 0.0443, 0.8147, 0.733], ["O", 0.4355, 0.8065, 0.8692], ["O", 0.7634, 0.2918, 0.4658], ["O", 0.2864, 0.7795, 0.4795], ["O", 0.196, 0.6668, 0.7836], ["O", 0.0147, 0.2826, 0.9502], ["O", 0.6718, 0.5581, 0.6744], ["Zr", 0.8244, 0.1704, 0.7448], ["O", 0.8276, 0.6889, 0.7917], ["Zr", 0.3691, 0.8289, 0.5349], ["O", 0.6819, 0.8313, 0.8409], ["O", 0.711, 0.2678, 0.6383], ["O", 0.0475, 0.5291, 0.552], ["O", 0.3904, 0.3612, 0.4406], ["Zr", 0.5996, 0.8749, 0.9009], ["Si", 0.4329, 0.8582, 0.6449], ["O", 0.0922, 0.9571, 0.5665], ["O", 0.4593, 0.0022, 0.911], ["O", 0.9552, 0.2173, 0.6329], ["O", 0.9136, 0.3146, 0.7765], ["Si", 0.8125, 0.1603, 0.6391], ["O", 0.2998, 0.8575, 0.7524], ["O", 0.668, 0.3092, 0.8807], ["O", 0.4848, 0.7685, 0.952], ["Zr", 0.0768, 0.4945, 0.6651], ["O", 0.2119, 0.308, 0.8421], ["O", 0.4594, 0.2032, 0.5119], ["O", 0.7763, 0.4572, 0.9605], ["O", 0.7689, 0.8759, 0.5307], ["O", 0.0289, 0.7014, 0.8628], ["O", 0.73, 0.1726, 0.8012], ["O", 0.0902, 0.6823, 0.6582], ["O", 0.5415, 0.7746, 0.5265], ["Zr", 0.877, 0.6021, 0.5776], ["O", 0.3235, 0.5222, 0.5069], ["O", 0.6295, 0.6176, 0.9867], ["O", 0.3684, 0.3644, 0.987], ["O", 0.5118, 0.9705, 0.7807], ["Zr", 0.6667, 0.4814, 0.9116], ["O", 0.6162, 0.6606, 0.8906], ["O", 0.5426, 0.7572, 0.6524], ["O", 0.3673, 0.3949, 0.5734], ["Si", 0.681, 0.697, 0.6554], ["O", 0.014, 0.6806, 0.963], ["O", 0.4074, 0.8876, 0.5961], ["O", 0.4199, 0.189, 0.8513], ["O", 0.4487, 0.999, 0.4628], ["O", 0.1857, 0.3082, 0.6812], ["Zr", 0.0772, 0.2833, 0.8925], ["O", 0.6138, 0.4154, 0.5395], ["Zr", 0.3036, 0.2998, 0.6228], ["Zr", 0.784, 0.3364, 0.8314], ["Zr", 0.2271, 0.5307, 0.5566], ["Si", 0.2769, 0.1741, 0.8396], ["O", 0.5127, 0.6511, 0.7912], ["Zr", 0.1153, 0.1019, 0.5234], ["Zr", 0.6199, 0.3847, 0.6791], ["O", 0.8202, 0.0879, 0.6842], ["O", 0.2015, 0.1121, 0.8797], ["Zr", 0.0025, 0.7267, 0.8035], ["O", 0.2495, 0.1098, 0.7952], ["O", 0.1175, 0.6293, 0.4454], ["O", 0.7836, 0.5107, 0.8601], ["O", 0.9647, 0.7738, 0.5867], ["O", 0.0035, 0.0844, 0.7343], ["O", 0.6972, 0.9511, 0.9485], ["O", 0.5392, 0.2206, 0.9562], ["Zr", 0.7499, 0.4483, 0.4972], ["O", 0.2611, 0.5507, 0.9506], ["O", 0.2279, 0.1327, 0.6253], ["Zr", 0.5441, 0.1691, 0.8964], ["O", 0.24, 0.5487, 0.7034], ["O", 0.2444, 0.7177, 0.5705], ["O", 0.7569, 0.6339, 0.5273], ["O", 0.2606, 0.1735, 0.467], ["O", 0.3709, 0.4463, 0.7893], ["O", 0.4074, 0.2111, 0.7339], ["Zr", 0.4584, 0.3897, 0.5148], ["Zr", 0.3258, 0.3715, 0.7253], ["O", 0.7098, 0.2932, 0.722], ["O", 0.8775, 0.8805, 0.4384], ["O", 0.2382, 0.8931, 0.8333], ["O", 0.6912, 0.7491, 0.4628], ["O", 0.1595, 0.3755, 0.7638], ["O", 0.6312, 0.4585, 0.8025], ["O", 0.4631, 0.9724, 0.6767], ["O", 0.124, 0.1249, 0.9942], ["O", 0.946, 0.1357, 0.5481], ["O", 0.8817, 0.8662, 0.9873], ["O", 0.1413, 0.2751, 0.5447], ["O", 0.1652, 0.4236, 0.6125], ["O", 0.0304, 0.9475, 0.6557], ["O", 0.2514, 0.9667, 0.9561], ["Si", 0.3773, 0.1001, 0.4912], ["O", 0.2222, 0.0403, 0.7123], ["Zr", 0.3451, 0.766, 0.8112], ["O", 0.9123, 0.5007, 0.4663], ["Zr", 0.4081, 0.639, 0.9087], ["O", 0.1091, 0.4652, 0.8836], ["O", 0.7913, 0.0441, 0.6078], ["Si", 0.0149, 0.4169, 0.7622], ["O", 0.2952, 0.8051, 0.6609], ["O", 0.8496, 0.4109, 0.5505], ["O", 0.5037, 0.4646, 0.7294]]}, "definitions": "The barrier for holes is the channel's valence edge less the insulator's, and that for electrons is the insulator's conduction edge less the channel's. By our own rule, the glass's valence edge passes over one filled level for every 20 anions, which in oxides usually puts it 0.2 to 0.7 eV under the highest, and with nitrogen can put it further. Its conduction edge passes over up to as many empty levels that are spread over fewer than ten atoms.", "run_times": ["r²SCAN and HSE06 on the channel's crystal in our DFT code (8 atoms): 26 s on 16 vCPUs (Intel Xeon).", "melt, quench and vibrations of the glass with PET-MAD, 6 runs (105 atoms): 1,976 to 2,163 s each on 4 vCPUs (AMD EPYC).", "r²SCAN relaxation of the glass in our DFT code, 6 runs (105 atoms): 172 to 545 s each on 16 vCPUs (AMD EPYC, Intel Xeon).", "levels of the glass in our DFT code, once with HSE06 and twice with dielectric-dependent PBE0, 6 runs (105 atoms): 219 to 463 s each on 16 vCPUs (AMD EPYC, Intel Xeon).", "melt and quench of the insulator on the channel with PET-MAD, 10 runs (224 atoms): 562 to 1,239 s each on 16 vCPUs (AMD EPYC, Intel Xeon).", "r²SCAN relaxation of the stack in our DFT code, 10 runs (224 atoms): 140 to 403 s each on 16 vCPUs (AMD EPYC, Intel Xeon)."]}